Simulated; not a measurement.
{"conductor": "Ru (hcp)", "boundary": "(42-63) twin boundary", "disorientation_deg": 41, "series": ["The resistance of grain boundaries in Ru (hcp): twins by 180° about the boundary's normal", "The resistance of the (42-63) twin boundary in hcp conductors"], "method": "Landauer transmission at zero bias between two semi-infinite perfect crystals, from plane-wave PAW DFT in our DFT code, in r²SCAN, PBEsol and LAK (the meta-GGA of Lebeda, Aschebrock and Kümmel), all on one structure. The junction's potential comes from a slab of 229 atoms, with about 15 Å or more of each crystal, k-points that span 38 Å or more, a Gaussian smearing of 0.1 eV and no search for lower electronic states. Each crystal's potential comes from a bulk run of its own. The plane waves fade out smoothly around 450 eV in r²SCAN, 360 eV in PBEsol and 570 eV in LAK. The conductance per area, G, is averaged over the electrons' energies at 300 K, with the atoms at rest, and is summed over 236 inequivalent k-points in r²SCAN, which the program refined. With G₁ and G₂ the perfect crystals' ballistic conductances, the specific resistance is 1/G − (1/G₁ + 1/G₂)/2, a formula that takes the arriving electrons' directions to be randomised. 1 fΩ m² is 10⁻¹⁵ Ω m². In r²SCAN, PBEsol and LAK we left out the program's second self-consistent run, at 300 K and on refined k-points.", "structure_found_by": "The clean boundary is flat, ordered and at 0 K. 3,507 trials on interatomic potentials, ranked by the learned potential PET-MAD, proposed its forms. r²SCAN relaxed the best in a periodic bicrystal, whose boundaries are about 13 Å apart, and this is the lowest that ended soundly, or the simplest that ties with it. It was then set between two perfect crystals at r²SCAN's lattice, which were held at the offset of that bicrystal's grains, and r²SCAN relaxed the 19 Å between them again, in a slab with about 7 Å or more of each.", "tests": "On 15 ordered grain boundaries in 11 conductors, 25 Å of each crystal in the slab changed the resistance by at most 0.5%. Relaxing a region about 10 Å thicker around each of those boundaries changed its resistance by at most 2%. As a second code, SIESTA with TBtrans repeated 200 of our smaller ordered boundaries in PBEsol, on the same structures and by the same formula. Of those, 95 had a guest, and 183 were drawn at random. It gave no result on 2 more. Our DFT code's whole resistance differed from SIESTA's by a median 1.3%, and by at most 20%.", "lab_check": "This method missed its lab check. As a share of what measured polycrystals show for each boundary crossed, which is itself uncertain by up to twofold, the median resistance of clean coincidence boundaries was about 90% in Al, 20% in Cu and 20% in Ni. Against less certain measurements it was about 50% in Au and 80% in Mo. Aluminium's coherent twin resisted 9 times as much as in its one measurement, in each of two programs. Earlier studies by this method missed too, as real boundaries in bulk metals resisted more than the calculated ones.", "results": {"r²SCAN": {"specific_resistance_fOhm_m2": 0.779, "conductance_per_fOhm_m2": 0.7036, "perfect_crystal's_ballistic_conductance_per_fOhm_m2": 1.56, "percent_of_channels_reflected": 54.8, "program's_estimate_of_the_k_sum's_error_in_the_conductance_percent": 0.9}, "PBEsol": {"specific_resistance_fOhm_m2": 0.782, "conductance_per_fOhm_m2": 0.7007, "perfect_crystal's_ballistic_conductance_per_fOhm_m2": 1.55, "percent_of_channels_reflected": 54.8, "program's_estimate_of_the_k_sum's_error_in_the_conductance_percent": 0.8}, "LAK": {"specific_resistance_fOhm_m2": 0.785, "conductance_per_fOhm_m2": 0.7013, "perfect_crystal's_ballistic_conductance_per_fOhm_m2": 1.56, "percent_of_channels_reflected": 55.0, "program's_estimate_of_the_k_sum's_error_in_the_conductance_percent": 0.8}}, "range_across_methods_as_percent_of_their_mean": 0.7, "resistivity_that_one_such_boundary_across_a_line_every_10_nm_would_add_uOhm_cm": {"r²SCAN": 7.79, "PBEsol": 7.82, "LAK": 7.85}, "copper_calculated_likewise": {"boundary": "Σ5 (210)[001] symmetric tilt boundary", "specific_resistance_fOhm_m2": {"r²SCAN": 0.142, "PBEsol": 0.14, "LAK": 0.146}, "this_boundary's_over_that": {"r²SCAN": 5.5, "PBEsol": 5.6, "LAK": 5.4}}, "the_boundary": {"about": "In r²SCAN, for the clean boundary in the periodic bicrystal. A bond joins atoms within 3.24 Å. An atom is disturbed if its neighbours lie, as a root mean square, over a tenth of the shortest bond from their places in either grain.", "lattice_constants_A": [2.704, 2.704, 4.262], "energy_J_m2": 2.094, "excess_volume_A3_per_A2": 0.3, "repeat's_area_A2": 63.9, "the_boundary's_plane_is": "no mirror or glide plane", "disturbed_atoms_per_nm2": 34.4, "net_bonds_missing_per_nm2": 15.7, "shortest_distances_A": {"bicrystal": {"Ru–Ru": 2.33}, "bulk": {"Ru–Ru": 2.64}}}, "its_electrons": {"method": "r²SCAN", "percent_reflected_at_0.15_eV_below_the_Fermi_level_at_it_and_0.15_eV_above": [55, 55, 55], "least_and_most_Bader_charge_e": {"between_the_crystals": {"Ru": [-0.03, 0.02]}, "in_the_lower_crystal": {"Ru": 0.0}}}, "structure": {"repeat_in_the_plane_A": [[7.1544, 0.0, 0.0], [-0.511, 8.9287, 0.0]], "lower_crystal": {"fills_the_heights_below_A": 3.461, "vectors_A": [[7.1544, 0.0, 0.0], [-0.511, 8.9287, 0.0], [2.5551, -4.3327, 0.4225]], "atoms_A": [["Ru", 2.942, 8.474, 5.327], ["Ru", 4.475, 6.527, 6.243]]}, "atoms_between_A": [["Ru", 0.895, 7.949, 3.641], ["Ru", 4.985, 5.738, 3.7], ["Ru", 3.449, 3.618, 4.063], ["Ru", 0.386, 1.406, 4.142], ["Ru", 5.496, 8.212, 4.478], ["Ru", 2.427, 6.005, 4.554], ["Ru", 0.897, 3.881, 4.913], ["Ru", 4.986, 1.672, 4.964], ["Ru", 2.937, 8.481, 5.328], ["Ru", -0.125, 6.27, 5.409], ["Ru", 5.501, 4.138, 5.734], ["Ru", 2.425, 1.937, 5.831], ["Ru", 0.381, 8.745, 6.196], ["Ru", 4.474, 6.529, 6.219], ["Ru", 2.939, 4.406, 6.591], ["Ru", -0.126, 2.203, 6.687], ["Ru", 5.505, 0.071, 6.983], ["Ru", 1.909, 6.798, 7.101], ["Ru", 4.486, 2.446, 7.484], ["Ru", 0.37, 4.676, 7.474], ["Ru", 2.942, 0.348, 7.858], ["Ru", 6.506, 7.072, 7.973], ["Ru", 5.004, 4.904, 8.223], ["Ru", 1.909, 2.724, 8.381], ["Ru", 3.962, 7.316, 8.694], ["Ru", 0.382, 0.615, 8.754], ["Ru", 2.425, 5.202, 9.134], ["Ru", 6.528, 3.006, 9.289], ["Ru", 5.021, 0.831, 9.504], ["Ru", 1.401, 7.585, 9.655], ["Ru", 3.964, 3.252, 9.956], ["Ru", -0.091, 5.464, 10.022], ["Ru", 2.386, 1.126, 10.401], ["Ru", 5.998, 7.843, 10.59], ["Ru", 4.494, 5.675, 10.611], ["Ru", 1.434, 3.517, 10.978], ["Ru", 3.458, 8.102, 11.173], ["Ru", -0.058, 1.429, 11.457], ["Ru", 1.868, 6.013, 11.674], ["Ru", 4.489, 1.691, 11.828], ["Ru", 6.083, 3.839, 11.937], ["Ru", 0.84, 8.399, 12.366], ["Ru", 3.519, 4.182, 12.465], ["Ru", 4.74, 6.571, 12.807], ["Ru", 2.187, 1.885, 12.901], ["Ru", -0.035, 6.256, 13.362], ["Ru", 3.209, 8.614, 13.615], ["Ru", 1.074, 4.0, 13.797], ["Ru", 5.406, 1.822, 13.957], ["Ru", 2.685, 6.054, 14.284], ["Ru", 5.816, 8.32, 14.38], ["Ru", 0.622, 1.527, 14.748], ["Ru", 3.682, 3.67, 14.858], ["Ru", 1.179, 8.044, 15.105], ["Ru", 5.204, 5.832, 15.19], ["Ru", 3.211, 1.244, 15.586], ["Ru", 6.275, 3.474, 15.674], ["Ru", 0.608, 5.595, 15.934], ["Ru", 3.707, 7.794, 16.043], ["Ru", 1.674, 3.206, 16.439], ["Ru", 5.731, 0.968, 16.453], ["Ru", 3.178, 5.312, 16.835], ["Ru", 6.253, 7.526, 16.883], ["Ru", 1.144, 0.72, 17.215], ["Ru", 4.223, 2.937, 17.358], ["Ru", 1.642, 7.262, 17.725], ["Ru", 5.746, 5.064, 17.7], ["Ru", 3.695, 0.448, 18.093], ["Ru", 6.762, 2.674, 18.164], ["Ru", 1.145, 4.789, 18.507], ["Ru", 4.211, 6.997, 18.596], ["Ru", 6.265, 0.19, 18.946], ["Ru", 2.162, 2.401, 19.008], ["Ru", 3.691, 4.529, 19.372], ["Ru", -0.379, 6.737, 19.435], ["Ru", 1.145, 8.859, 19.781], ["Ru", 4.723, 2.142, 19.858], ["Ru", 6.258, 4.264, 20.211], ["Ru", 2.164, 6.478, 20.268], ["Ru", 3.699, 8.595, 20.633], ["Ru", 0.126, 1.873, 20.701], ["Ru", 1.654, 4.002, 21.048], ["Ru", 4.72, 6.212, 21.121], ["Ru", 6.254, 8.331, 21.472], ["Ru", 2.677, 1.615, 21.54], ["Ru", 4.213, 3.733, 21.901], ["Ru", 0.12, 5.945, 21.972]], "upper_crystal": {"fills_the_heights_above_A": 22.144, "vectors_A": [[-7.1544, 0.0, 0.0], [0.511, -8.9287, 0.0], [-2.5551, 4.3327, 0.4225]], "atoms_A": [["Ru", 3.702, 0.454, 18.095], ["Ru", 2.169, 2.401, 19.01]]}}, "run_times": ["r²SCAN relaxation between two leads, in our DFT code (155 atoms): 561 s on 32 vCPUs (Intel Xeon).", "r²SCAN transmission in our DFT code (229 atoms): 2,641 s on 32 vCPUs (AMD EPYC).", "PBEsol transmission in our DFT code (229 atoms): 2,839 s on 32 vCPUs (AMD EPYC).", "LAK transmission in our DFT code, in which at least one calculation stopped for want of memory (229 atoms): 597 s on 32 vCPUs (AMD EPYC).", "LAK transmission in our DFT code (229 atoms): 278 s on one H100."]}